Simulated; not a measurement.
{"material": "amorphous SiO₂/largely crystalline HfO₂ with an oxide layer of 75% Yb and 25% In", "family": "dipole layers between amorphous silica and largely crystalline hafnia", "design": {"dopant": "Yb", "codopant": "In", "share": 25}, "added_cations_1e14_per_cm2": {"In": 1.81, "Yb": 5.44}, "method": "Learned potentials made this structure. NEP89 quenched the two films, and PET-MAD relaxed them, and then, with every mass set to 25 u, melted the middle of the stack at 5000 K, held it at 3200 K for 4.5 ps, cooled it to 1400 K in 9 ps and then to 100 K, and relaxed it. r²SCAN in VASP at 420 eV (PAW, Γ point, dipole correction) then relaxed it for up to 12 steps, towards 0.12 eV/Å. Atoms tagged 0 stayed where the potentials put them, and those tagged 2 moved as one body. A threshold shift is the vacuum step of a blank, which is the same stack with a layer of HfO₂, less this stack's. The learned potential is poor for open 4f shells, so it melted Lu in place of Yb, and only the DFT relaxation tells the two apart. There Yb is trivalent, with its 4f electrons held in the core, so their levels are left out of the gap. Our DFT code has no PAW file of Eu, Gd or Yb with 4f in the core, so VASP calculated these cells. The undoped ones are our DFT code's.", "check_against_measurements": "This method missed its check: for six elements, differences between mean shifts were 0.32 V off, where 0.25 was allowed and predicting no change gives 0.44. That supports a large change's direction, and not its size. The other quantities are unchecked. No measured shift was compared for In. No measured shift was compared for Yb.", "limits": "There is no silicon channel, gate metal or fixed charge, and the layer was put at the interface by hand. The potentials have no explicit long-range electrostatics. PET-MAD's energies favour large dipoles more than r²SCAN's do, so it probably exaggerates differences between layers. The slab's free faces can set its gap. The melt's height is fixed by an assumed volume for each oxide, which the added thickness mostly repeats.", "note": "This is one small glass. Its step scatters from glass to glass by 0.6 to 1.2 V, depending on the layer, so only the mean of many is a prediction. A state's shares are of its weight inside VASP's PAW spheres, and another division would give other shares.", "zero_of_the_shifts": "The blank only adds HfO₂ to HfO₂, which should shift nothing, yet its vacuum step lies 0.26 ± 0.05 V from that of the stack with no layer, for an unknown cause. So the zero of these shifts is unsure by about that much, and those from the blank were mostly more negative than the measured ones. This layer's mean shift is negative from the blank and positive from the stack with no layer, so the calculation doesn't show which way it moves a threshold.", "threshold_shift_of_all_cells_V": {"mean": -0.165, "standard_error": 0.072, "cells": 125, "mean_from_the_stack_with_no_layer": 0.103}, "r2SCAN": {"vacuum_step_hafnia_less_silica_eV": -3.1, "slab_gap_eV": 2.3, "highest_filled_state_shares": {"O": 0.97, "Si": 0.01, "Hf": 0.0, "Yb": 0.02, "In": 0.0}, "lowest_empty_state_shares": {"O": 0.34, "Si": 0.02, "Hf": 0.12, "Yb": 0.11, "In": 0.4}, "threshold_shift_V": 1.717, "largest_force_left_eV_per_angstrom": 0.135, "dopants": {"In": {"effective_coordination_number": 4.22, "oxygen_bond_angstrom": 2.126, "share_of_its_oxygens_on_Si": 0.56, "share_of_its_oxygens_on_Hf": 0.44}, "Yb": {"effective_coordination_number": 4.83, "oxygen_bond_angstrom": 2.171, "share_of_its_oxygens_on_Si": 0.56, "share_of_its_oxygens_on_Hf": 0.59}}, "Si_O_Si_bridges": 39, "oxygens_on_one_Si": 18, "O_O_bonds": 0}, "structure_from_the_learned_potentials": {"cell_angstrom": [10.5, 10.5, 29.0], "elements": "O O O O O O O O Si O Si O O O Si O Si O O Si O Si O O Si Si Si O O O Si O O O Si O Si O O O Si O O O O O O O O Si Si Si Si O Si O O O O Si O O Si O Si O Si O O O Si Si Hf O O Hf Hf O O O O Hf O O O O O Hf O Hf O O O O Hf O O Hf O Hf O Hf O O O O O O Hf O O O O Hf Hf Hf O Hf O O Hf O O O Hf O Hf O O O Hf Hf O O Hf O Hf O O O Hf O Hf O O O O Yb Yb O O O In Yb Yb O O Yb In O O O O Yb", "tags": "00101010110110110010100000011110010101010110100010100010111100111010101121212222121221211112112121121212221122221211212211212212212211211112121111111111111111111111", "positions_angstrom": [[5.346, 7.885, 5.452], [6.791, 5.822, 5.852], [4.844, 5.209, 10.879], [0.037, 2.566, 6.667], [10.386, 8.42, 12.031], [3.437, 4.273, 8.086], [6.072, 2.879, 11.335], [1.665, 0.792, 5.699], [3.205, 0.292, 13.095], [5.854, 0.595, 9.976], [1.586, 2.216, 6.462], [7.317, 4.823, 9.937], [0.481, 10.426, 10.242], [2.336, 8.826, 7.198], [7.107, 10.313, 9.32], [1.736, 3.583, 9.88], [7.77, 0.373, 6.3], [4.191, 5.452, 5.828], [4.379, 0.932, 12.143], [1.474, 7.513, 7.674], [5.455, 0.776, 16.273], [8.383, 5.905, 6.122], [7.542, 0.557, 7.896], [5.347, 9.317, 7.648], [9.937, 8.491, 5.911], [5.214, 8.133, 8.762], [2.143, 9.734, 5.837], [0.39, 4.396, 12.034], [6.911, 7.472, 13.602], [5.089, 5.701, 14.358], [9.732, 0.868, 10.786], [5.153, 6.782, 7.847], [8.458, 3.424, 7.987], [3.975, 9.78, 14.19], [2.932, 2.97, 8.901], [6.753, 8.702, 9.391], [5.375, 6.476, 6.25], [6.975, 5.025, 12.562], [8.534, 5.994, 7.747], [4.222, 8.109, 9.963], [9.028, 3.075, 6.489], [4.788, 9.413, 18.453], [9.936, 4.878, 9.644], [8.937, 9.77, 6.001], [2.297, 1.407, 13.797], [9.098, 7.178, 5.375], [3.725, 9.862, 5.396], [1.899, 6.135, 6.894], [9.885, 2.442, 10.518], [8.52, 4.809, 8.857], [6.592, 5.871, 13.879], [2.922, 4.879, 6.656], [5.168, 9.394, 6.019], [10.449, 7.977, 7.366], [7.86, 6.211, 16.646], [0.84, 8.941, 5.132], [10.247, 6.373, 13.832], [10.105, 0.496, 12.372], [0.726, 4.169, 16.389], [0.261, 3.811, 10.522], [6.382, 10.398, 5.586], [2.355, 1.893, 7.848], [0.654, 9.814, 11.773], [3.978, 2.308, 9.878], [4.115, 1.688, 16.441], [8.192, 1.866, 5.792], [5.085, 1.678, 10.867], [2.261, 3.598, 5.864], [1.701, 7.112, 9.185], [8.988, 4.465, 5.637], [1.016, 5.588, 12.953], [6.239, 4.512, 11.144], [3.942, 2.453, 23.442], [7.552, 5.486, 15.226], [2.653, 4.206, 23.812], [5.436, 7.517, 18.137], [1.276, 4.205, 22.343], [0.154, 9.455, 22.046], [7.934, 5.948, 21.852], [7.928, 9.45, 21.851], [9.308, 4.43, 19.764], [3.939, 9.453, 23.443], [2.824, 0.692, 16.412], [5.407, 5.954, 22.045], [5.093, 7.703, 23.864], [6.792, 4.279, 20.223], [2.68, 9.453, 21.86], [2.886, 5.86, 19.696], [10.4, 7.984, 16.436], [0.344, 4.139, 18.389], [1.384, 5.992, 18.228], [7.898, 7.702, 23.804], [9.62, 2.518, 18.235], [4.108, 7.478, 19.763], [1.276, 7.706, 22.344], [3.636, 3.076, 15.75], [2.648, 0.703, 23.814], [3.176, 9.394, 19.782], [1.619, 7.73, 20.218], [3.944, 5.953, 23.44], [7.453, 10.044, 17.989], [6.528, 4.204, 22.337], [4.349, 2.233, 18.023], [10.339, 7.706, 23.868], [5.095, 4.204, 23.865], [2.65, 7.706, 23.816], [2.258, 7.079, 15.736], [1.5, 4.192, 20.168], [9.187, 9.453, 23.435], [2.684, 5.957, 21.859], [0.157, 2.455, 22.046], [5.403, 9.455, 22.047], [6.808, 7.741, 19.944], [9.189, 2.454, 23.436], [5.794, 0.68, 18.506], [0.306, 0.911, 18.493], [5.09, 0.704, 23.867], [2.976, 2.357, 19.778], [7.897, 0.706, 23.8], [10.337, 0.704, 23.864], [0.5, 6.105, 15.713], [4.173, 0.725, 19.992], [7.9, 4.206, 23.813], [6.907, 2.446, 18.306], [6.52, 0.705, 22.335], [7.931, 2.462, 21.852], [8.307, 9.542, 19.758], [0.16, 5.956, 22.051], [10.342, 4.202, 23.866], [9.36, 0.824, 20.04], [1.274, 0.705, 22.342], [9.189, 5.952, 23.438], [2.184, 9.81, 12.265], [9.366, 7.53, 19.704], [6.523, 7.705, 22.334], [6.862, 0.639, 20.248], [0.486, 7.834, 18.471], [4.812, 8.088, 16.288], [2.058, 9.15, 18.076], [2.682, 2.451, 21.86], [8.065, 5.998, 19.806], [5.404, 2.455, 22.047], [8.243, 2.551, 19.761], [4.006, 4.141, 19.909], [2.038, 6.514, 12.207], [9.328, 5.774, 17.209], [1.63, 0.637, 20.116], [5.99, 9.176, 14.909], [9.044, 9.664, 16.406], [0.056, 0.73, 16.446], [7.425, 7.77, 16.659], [4.234, 5.78, 17.804], [2.947, 9.068, 16.063], [1.431, 2.196, 15.491], [3.526, 5.306, 15.532], [8.105, 9.611, 14.539], [1.726, 4.925, 14.287], [5.533, 4.08, 18.48], [8.874, 8.154, 13.265], [1.672, 2.5, 18.214], [8.344, 0.206, 10.327], [9.927, 9.566, 18.469], [6.912, 5.745, 17.972], [3.154, 6.435, 10.484]]}, "structure_after_r2SCAN": {"cell_angstrom": [10.5, 10.5, 29.0], "elements": "O O O O O O O O Si O Si O O O Si O Si O O Si O Si O O Si Si Si O O O Si O O O Si O Si O O O Si O O O O O O O O Si Si Si Si O Si O O O O Si O O Si O Si O Si O O O Si Si Hf O O Hf Hf O O O O Hf O O O O O Hf O Hf O O O O Hf O O Hf O Hf O Hf O O O O O O Hf O O O O Hf Hf Hf O Hf O O Hf O O O Hf O Hf O O O Hf Hf O O Hf O Hf O O O Hf O Hf O O O O Yb Yb O O O In Yb Yb O O Yb In O O O O Yb", "tags": "00101010110110110010100000011110010101010110100010100010111100111010101121212222121221211112112121121212221122221211212211212212212211211112121111111111111111111111", "positions_angstrom": [[5.346, 7.885, 5.452], [6.791, 5.822, 5.852], [4.9, 5.092, 10.974], [0.037, 2.566, 6.667], [10.524, 8.125, 11.676], [3.437, 4.273, 8.086], [6.156, 2.758, 11.249], [1.665, 0.792, 5.699], [3.254, 0.056, 12.862], [5.865, 0.494, 9.925], [1.586, 2.216, 6.462], [7.289, 4.818, 9.882], [0.532, 10.254, 9.958], [2.336, 8.826, 7.198], [7.131, 10.239, 9.27], [1.762, 3.589, 9.876], [7.77, 0.373, 6.3], [4.191, 5.452, 5.828], [4.411, 0.852, 12.041], [1.474, 7.513, 7.674], [5.642, 0.557, 16.021], [8.383, 5.905, 6.122], [7.542, 0.557, 7.896], [5.347, 9.317, 7.648], [9.937, 8.491, 5.911], [5.214, 8.133, 8.762], [2.143, 9.734, 5.837], [0.377, 4.181, 12.026], [7.099, 7.292, 13.426], [5.363, 5.516, 14.339], [9.824, 0.673, 10.634], [5.153, 6.782, 7.847], [8.458, 3.424, 7.987], [4.072, 9.548, 13.933], [2.932, 2.97, 8.901], [6.779, 8.632, 9.342], [5.375, 6.476, 6.25], [7.164, 4.805, 12.478], [8.534, 5.994, 7.747], [4.268, 8.03, 9.999], [9.028, 3.075, 6.489], [5.042, 9.208, 18.266], [9.915, 4.793, 9.684], [8.937, 9.77, 6.001], [2.286, 1.074, 13.631], [9.098, 7.178, 5.375], [3.725, 9.862, 5.396], [1.899, 6.135, 6.894], [9.994, 2.257, 10.432], [8.52, 4.809, 8.857], [6.831, 5.697, 13.758], [2.922, 4.879, 6.656], [5.168, 9.394, 6.019], [10.449, 7.977, 7.366], [8.092, 6.039, 16.471], [0.84, 8.941, 5.132], [10.413, 6.253, 13.696], [10.252, 0.166, 12.164], [0.889, 3.968, 16.193], [0.259, 3.683, 10.485], [6.382, 10.398, 5.586], [2.355, 1.893, 7.848], [0.785, 9.531, 11.428], [4.011, 2.298, 9.836], [4.304, 1.481, 16.182], [8.192, 1.866, 5.792], [5.12, 1.607, 10.778], [2.261, 3.598, 5.864], [1.711, 7.15, 9.192], [8.988, 4.465, 5.637], [1.112, 5.402, 12.803], [6.306, 4.389, 11.109], [4.179, 2.25, 23.167], [7.855, 5.325, 15.045], [2.89, 4.004, 23.537], [5.64, 7.322, 17.861], [1.514, 4.002, 22.067], [0.391, 9.253, 21.77], [8.171, 5.746, 21.576], [8.166, 9.248, 21.576], [9.516, 4.22, 19.541], [4.176, 9.25, 23.167], [3.015, 0.489, 16.206], [5.644, 5.752, 21.769], [5.33, 7.501, 23.588], [7.009, 4.078, 19.965], [2.917, 9.251, 21.584], [3.109, 5.657, 19.422], [10.606, 7.78, 16.243], [0.543, 3.934, 18.174], [1.582, 5.79, 18.009], [8.135, 7.499, 23.528], [9.828, 2.323, 18.011], [4.314, 7.269, 19.488], [1.513, 7.504, 22.069], [3.814, 2.853, 15.474], [2.885, 0.501, 23.538], [3.407, 9.192, 19.523], [1.845, 7.535, 19.976], [4.181, 5.75, 23.165], [7.674, 9.881, 17.746], [6.765, 4.002, 22.062], [4.553, 2.044, 17.756], [10.576, 7.503, 23.592], [5.332, 4.001, 23.589], [2.887, 7.504, 23.54], [2.459, 6.863, 15.55], [1.726, 3.987, 19.921], [9.424, 9.25, 23.16], [2.921, 5.754, 21.583], [0.394, 2.253, 21.771], [5.64, 9.253, 21.772], [7.035, 7.532, 19.709], [9.426, 2.252, 23.16], [6.002, 0.484, 18.245], [0.497, 0.704, 18.275], [5.327, 0.502, 23.591], [3.185, 2.159, 19.506], [8.134, 0.503, 23.524], [10.574, 0.502, 23.588], [0.689, 5.914, 15.536], [4.382, 0.546, 19.716], [8.137, 4.004, 23.537], [7.109, 2.243, 18.06], [6.757, 0.503, 22.059], [8.168, 2.26, 21.576], [8.507, 9.335, 19.502], [0.397, 5.754, 21.776], [10.579, 4.0, 23.59], [9.556, 0.624, 19.791], [1.511, 0.502, 22.067], [9.426, 5.75, 23.162], [2.31, 9.587, 11.943], [9.585, 7.328, 19.486], [6.76, 7.502, 22.058], [7.066, 0.434, 19.99], [0.697, 7.641, 18.258], [5.023, 7.963, 16.063], [2.269, 8.948, 17.855], [2.919, 2.249, 21.585], [8.298, 5.8, 19.54], [5.642, 2.253, 21.771], [8.449, 2.352, 19.499], [4.213, 3.934, 19.643], [2.132, 6.266, 12.001], [9.54, 5.602, 17.091], [1.846, 0.442, 19.874], [6.128, 9.008, 14.6], [9.222, 9.44, 16.186], [0.24, 0.504, 16.258], [7.648, 7.594, 16.505], [4.429, 5.579, 17.556], [3.096, 8.863, 15.806], [1.576, 1.972, 15.314], [3.69, 5.072, 15.306], [8.258, 9.433, 14.338], [1.876, 4.754, 14.117], [5.744, 3.879, 18.221], [9.045, 8.037, 12.984], [1.857, 2.29, 17.974], [8.382, 0.078, 10.275], [10.135, 9.354, 18.258], [7.103, 5.547, 17.745], [3.239, 6.248, 10.272]]}, "run_times": ["melt and quench of 2 cells with the learned potential PET-MAD, 64 runs (164 atoms): 4,088 to 6,541 s each on 4 vCPUs (AMD EPYC).", "r²SCAN relaxation in VASP, 127 runs (164 atoms): 902 to 9,894 s each on 16 vCPUs (AMD EPYC, Intel Xeon).", "HSE06 single point in VASP, 4 runs (164 atoms): 1,234 to 2,274 s each on 16 vCPUs (AMD EPYC).", "r²SCAN relaxation in VASP, with no result as it passed its time limit: 24,004 s on 16 vCPUs (AMD EPYC)."]}